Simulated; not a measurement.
{"formula": "C10H13NO4", "space_group": "P-1", "property": "refractive index and optical absorption", "method": {"name": "r²SCAN+rVV10 by independent particles, moved to HSE06's gap, without excitons, local fields, phonons or spin–orbit coupling", "program": "dft", "known_error": "In our tests on three crystals of molecules or rare-gas atoms the refractive index was 6 to 9% too high, partly because their relaxed cells are denser than the measured ones."}, "notes": ["Local fields, which are strong in a molecule or a molecular ion, would lower the index most along its bonds, and can halve the birefringence, though they hardly changed a carbonate's.", "The onsets rest on HSE06's gap, which is too narrow in such crystals, and leave out excitons, which lower a real edge and so take back much of that error, or reverse it. In our two tests, that gap lay 0.3 and 0.4 eV above the measured edge of absorption.", "Coordinates of k are in the reciprocal axes of the conventional cell.", "The remaining notes are on the crystal's structure and ground state.", "In a crystal of molecules, the gap in r²SCAN+rVV10 was typically 35 to 45% narrower than by G₀W₀ in our tests."], "structure": {"cell": {"a": 5.78, "b": 6.262, "c": 13.714, "alpha": 86.83, "beta": 80.03, "gamma": 80.54}, "sites": [["C", "2i", -0.0115, 0.0604, 0.1467], ["C", "2i", -0.0062, 0.1023, 0.2525], ["C", "2i", 0.2156, 0.7521, 0.6969], ["C", "2i", 0.1846, 0.0123, 0.2939], ["C", "2i", 0.2116, 0.0569, 0.3969], ["C", "2i", 0.2413, 0.5502, 0.1798], ["C", "2i", 0.2376, 0.3245, 0.5072], ["C", "2i", 0.3343, 0.7641, 0.1468], ["C", "2i", 0.3795, 0.8589, 0.2401], ["C", "2i", 0.4376, 0.274, 0.9291], ["H", "2i", 0.0868, 0.5786, 0.2384], ["H", "2i", 0.083, 0.3, 0.562], ["H", "2i", 0.1469, 0.8771, 0.0293], ["H", "2i", 0.2177, 0.7494, 0.6177], ["H", "2i", 0.1876, 0.4838, 0.1167], ["H", "2i", 0.2244, 0.5874, 0.7286], ["H", "2i", 0.2558, 0.4948, 0.4992], ["H", "2i", 0.3755, 0.809, 0.7103], ["H", "2i", 0.3115, 0.4052, 0.9037], ["H", "2i", 0.3802, 0.4343, 0.2065], ["H", "2i", 0.3967, 0.2264, 0.5269], ["H", "2i", 0.3569, 0.1271, 0.9411], ["H", "2i", 0.4804, 0.3174, 0.999], ["O", "2i", 0.1628, 0.8278, 0.897], ["O", "2i", 0.2018, 0.2669, 0.4105], ["O", "2i", 0.244, 0.915, 0.459], ["O", "2i", 0.4341, 0.2003, 0.7289], ["N", "2i", 0.154, 0.9071, 0.1018]], "relaxed_in": "r²SCAN+rVV10", "starting_structure": "a measured one from the Crystallography Open Database"}, "values": {"refractive_index_at_long_wavelengths": 1.67, "electronic_permittivity": 2.78, "refractive_index_at_589_nm": 1.7, "refractive_index_at_589_nm_by_polarisation": {"at 46° from b": 1.54, "at 35° from c": 1.66, "at 40° from a": 1.88}, "birefringence_at_long_wavelengths": 0.291, "birefringence_at_589_nm": 0.333, "abbe_number": 28, "onset_of_direct_absorption_at_1_per_μm_eV": 3.86, "onset_above_band_gap_eV": 0.2, "onset_of_direct_absorption_at_10_per_μm_eV": 4.74, "direct_absorption_at_589_nm_per_μm": 0, "efficiency_of_an_ideal_solar_cell_0.5_μm_thick_by_direct_absorption_percent": 0.2}, "ground_state": {"method": "r²SCAN+rVV10", "program": "dft", "energy_above_hull_meV_per_atom": 187, "magnetic_order": "none"}, "notes_on_the_results": {"notes": ["Every transition is moved up by 1.20 eV, which makes the least direct gap 3.68 eV, as in HSE06. The band gap in HSE06 is 3.65 eV, and without phonons nothing is absorbed between the two.", "The transition across r²SCAN+rVV10's least direct gap, at the zone-boundary point k = (0.5, 0.5, 0.5), is forbidden or nearly so: its Kane energy 2|p|²/m is under 0.01 eV. The first transition at that point whose mean Kane energy is 1 eV or more lies 1.06 eV higher.", "Some polarisation reaches 1 per μm at 3.82 eV, and at 5.05 eV all of them do, a spread of 1.23 eV. The first polarisation lies at 40° from b and the last at 53° from a, 85° apart.", "Up to 11 eV, the mean ε₂, smoothed by 0.1 eV, has peaks of 2.3 at 5.2 eV, 1.5 at 7.5 eV, 1.3 at 9.2 eV and 1.4 at 10.6 eV.", "The remaining notes are on the crystal's structure and ground state.", "Its volume ends 9% smaller than in the measured structure from which it began. The calculation leaves out thermal and zero-point expansion."]}, "run_times": {"this_property": ["HSE06 single point with band energies (56 atoms, 24 k-points, bands at 4 k-points): 33 s on 32 vCPUs (Intel Xeon).", "r²SCAN+rVV10 single point with independent-particle optics (56 atoms, 40 k-points, 20-point k-mesh for the optics, 207 bands, k·p interpolation between the k-points): 51 s on 16 vCPUs (Intel Xeon).", "r²SCAN+rVV10 single point with independent-particle optics (56 atoms, 40 k-points, 1 k-point for the optics, 71 empty bands): 13 s on 16 vCPUs (AMD EPYC).", "Together these used 35 vCPU-minutes."]}}